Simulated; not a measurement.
{"formula": "Lu2O3", "space_group": "Ia-3", "property": "core-level shift in X-ray photoemission", "of": {"line": "O 1s", "reference": "IrO₂, in space group 136"}, "method": {"name": "r²SCAN without spin–orbit coupling, with a core electron taken out of one atom in a supercell of 40 atoms, and the valence electrons relaxed (ΔSCF). Our own script subtracts the reference crystal's result", "program": "VASP 6.6.1, with our DFT code and pydefect 0.10.1 for a charged supercell's images", "known_error": "In our tests on 16 lines of oxides with a gap, 11 shifts were 0.4 to 1.5 eV above the measured ones, by 1.1 on average, and the others, which were Ti's and those of the narrow-gap Bi₂O₂Se, were up to 0.8 below them."}, "notes": ["The hole leaves the supercell charged. The screening part includes a correction of +0.65 eV for its periodic images, with the electrons' permittivity of 3.9 that our DFT code gives in r²SCAN.", "Counted from the valence band's top, as the known error's measurements of such crystals are too, a shift tells as much of that top as of the atom's charge. Counted from the Fermi level, as most spectra are, the line would lie higher by up to that top's real distance from the conduction band. The top is r²SCAN's, whose error differs between kinds of state, so a small shift between two crystals with unlike tops may be the functional's.", "The f states of Lu are treated as ordinary bands, without spin–orbit coupling or a correction for their correlation. If they lie at the valence band's top, the energy, which is counted from there, is less sure than usual.", "A positive shift is a higher binding energy than the reference's. The initial-state part is from the level's depth in the ground state, and the screening part is positive where the hole is screened less well than in the reference. Satellites, vibrations and surfaces are left out.", "The level's depth is from the crystal's own cell, and the screening part from two runs of the supercell with the same settings, with the hole and without. There the hole's atom is a species of its own, and the others may have softer PAW files.", "The reference was calculated at its measured structure.", "The remaining notes are on the crystal's structure and ground state.", "The gap in r²SCAN is typically 20 to 30% too narrow, by our tests."], "caution": "The crystal's structure or ground state is in some doubt; see the notes after the results.", "values": {"binding_energy_from_the_valence_band_top_eV": 528.05, "binding_energy_shift_eV": -1.95, "initial_state_part_eV": -3.69, "screening_part_eV": 1.74, "counted_from": "the valence band's top", "reference_counted_from": "the Fermi level"}, "structure": {"cell": {"a": 10.359}, "sites": [["Lu", "8a", 0, 0, 0], ["Lu", "24d", 0.2831, 0, 0.25], ["O", "48e", 0.0975, 0.1417, 0.6299]], "relaxed_in": "r²SCAN", "starting_structure": "a calculated one from the Materials Project"}, "ground_state": {"method": "r²SCAN", "program": "our DFT code", "energy_above_hull_meV_per_atom": 0, "magnetic_order": "none"}, "notes_on_the_results": {"notes": ["The remaining notes are on the crystal's structure and ground state.", "Learned potentials relaxed some other structures of this formula and put them higher, and DFT didn't calculate them, so one may still be lower."]}, "run_times": {"this_property": ["Our DFT code, r²SCAN DFPT permittivity and Born charges with their ground state (40 atoms, 3×3×3 k-mesh, 3×3×3 k-mesh for the density and further k-points of its own for the field's response): 56 s on 16 vCPUs (AMD EPYC).", "pydefect, image-charge correction: 2 s on 4 vCPUs (AMD EPYC).", "Its runs, timed or not, include those on its reference."]}}